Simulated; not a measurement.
{"formula": "LaEuPd2", "space_group": "Amm2", "property": "plasma frequency and Fermi velocity", "method": {"name": "r²SCAN", "program": "The DFT code and BoltzTraP2 26.3.1", "known_error": "In our tests on 28 metals, its plasma frequencies missed the measured ones by 13% in the median and were mostly too high, most of all in the magnets Fe and FeSn, at 1.7 and 2.6 times the measured."}, "notes": ["BoltzTraP2 interpolated the bands from 342 irreducible k-points. The sums over the Fermi surface are at 300 K, without spin–orbit coupling. The plasma frequency is Drude's, unscreened. All electrons are taken to have one mean free path λ, which isn't calculated. Correlations that make electrons heavier are left out.", "These are the figures of the magnetic order that is given, and can change much with that order.", "The remaining notes are on the crystal's structure and ground state.", "r²SCAN puts Eu's filled 4f levels too high, which narrows the gap of a compound of divalent Eu or closes it, and its volume can be 5% too small.", "r²SCAN can choose the wrong magnetic order in a metal."], "caution": "The crystal's structure or ground state is in some doubt; see the notes after the results.", "structure": {"cell": {"a": 4.521, "b": 4.012, "c": 11.122}, "sites": [["La", "2a", 0, 0, 0], ["Eu", "2b", 0.5, 0, 0.2734], ["Pd", "2a", 0, 0, 0.7187], ["Pd", "2b", 0.5, 0, 0.5524]], "relaxed_in": "r²SCAN", "starting_structure": "a calculated one from the Open Quantum Materials Database"}, "values": {"plasma_frequency_eV": 3.71, "rms_fermi_velocity_1e5_m_per_s": 4.23, "resistivity_times_mean_free_path_1e-16_ohm_m2": 16.3, "lowest_plasma_frequency_eV": 3.29, "highest_plasma_frequency_eV": 4.08, "resistivity_times_mean_free_path_along_best_axis_1e-16_ohm_m2": 13.5, "resistivity_times_mean_free_path_along_worst_axis_1e-16_ohm_m2": 20.9, "spin_polarisation_of_current_percent": -12}, "ground_state": {"method": "r²SCAN", "program": "dft", "energy_above_hull_meV_per_atom": 0, "magnetic_order": "ferromagnetic", "kind_of_order_is_decided_in_this_method": false}, "notes_on_the_results": {"notes": ["The plasma frequency is 4.08 eV along a, 3.73 along b and 3.29 along c, with a root mean square of 3.71.", "The resistivity times λ is 13.5 × 10⁻¹⁶ Ω m² along a, 16.1 along b and 20.9 along c, with a harmonic mean of 16.3.", "The mean plasma frequency is 2.46 eV for the majority spin and 2.78 eV for the minority spin, which add in squares. In these sums the two spins have 0.50 and 0.25 states per eV and atom, with root-mean-square velocities of 3.43 and 5.48 × 10⁵ m/s. With one relaxation time, the current's spin polarisation is 12%, in favour of the minority spin.", "The remaining notes are on the crystal's structure and ground state.", "The magnetic order is undecided, since the lowest states are too close to rank with confidence."]}, "run_times": {"this_property": ["r²SCAN single point with band energies, 3 runs (4 atoms, 2,112 k-points, spin-polarised): from 43 s (bands at 136 k-points) to 67 s (bands at 320 k-points) on 16 vCPUs (Intel Xeon), summing to 2.7 min.", "BoltzTraP2, band interpolation and Boltzmann transport, 2 runs (4 atoms, 13 bands): 10 s (342 irreducible k-points) and 12 s (136 irreducible k-points) on 4 vCPUs (AMD EPYC).", "Together these used 45 vCPU-minutes."]}}